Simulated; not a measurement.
{"material": "amorphous Ge₃₆Te₆₄", "family": "infrared chalcogenide glasses", "design": {"base": "Te", "second": "Ge", "second_percent": 36, "third": null, "third_percent": 0, "fourth": null, "fourth_percent": 0}, "nominal_atomic_percent": {"Ge": 36.0, "Te": 64.0}, "method": "One cell of this glass, which learned potentials quenched from the melt and DFT then relaxed. One cell's values scatter about the glass's. The melts were cooled under a load, which was chosen to bring six trial glasses near their measured densities. So fast a quench leaves more disorder than a real glass has, and the composition may really crystallise or unmix. VASP then calculated the cells in r²SCAN+rVV10 at one k-point, without spin. A cell counts as relaxed if no force is over 0.15 eV/Å. A learned potential proposes how the ions follow a strain or a field, and directions in which it slides are pinned. That can leave one cell's modulus a fifth too high. The moduli are Voigt's averages, an upper bound. Neighbours are counted within 0.4 Å of the sum of their covalent radii but not across four-membered rings, and their means are over the atoms. The mean bond length averages each kind of bond's median. The formation energy is from the elements' crystals and molecules, whose runs had their own cutoff and k-meshes, with no correction. The electrons' responses are plain r²SCAN's. The spectrum is of independent electrons on a finer mesh, with the empty bands raised by HSE06's shift. Tauc's line is fitted where α is 100,000 to 400,000 per cm. The index is at 1550 nm, from that spectrum alone. The index leaves out the defects' absorption, below the Tauc gap or under 0.25 eV in r²SCAN. A nearly gapless cell's index can be a fifth from the others'.", "check_against_measurements": {"summary": "Against measurements on chalcogenide films and glasses, this method's mean error, and its root-mean-square error in a change, were: density 3% low and 4% (32 cases, and 1 with no value); Young's modulus 14% low and 20% (32 cases); index 7% high and 11% (18 cases); dielectric constant κ 4% high and 24% (8 cases, and 2 with no value); Tauc gap 22% low and 29% (27 cases). Over amorphous materials of all sorts, they were 1% high and 2% for 50 bond lengths, and 1% high and 13% for 53 coordination numbers. Between like materials the Tauc gap did no better than predicting no change. There were too few cases to judge dielectric constant κ. No formation energy or thermal conductivity was compared.", "properties": {"density": {"bar": "met", "least_change_taken_as_resolved": "10%"}, "Young's modulus": {"bar": "missed, with an error in a change of 20%, against a bar of 13% and 44% for predicting no change", "least_change_taken_as_resolved": "22%"}, "refractive index": {"bar": "missed, with an error in a change of 11%, against a bar of 3.5% and 22% for predicting no change", "least_change_taken_as_resolved": "13%"}, "mean bond length": {"bar": "missed, with an error in a change of 2.7% among films, against a bar of 2% and 22% for predicting no change", "least_change_taken_as_resolved": "4%"}, "mean coordination number": {"bar": "missed, with an error in a change of 13% (15% among films), against a bar of 10% and 69% for predicting no change", "least_change_taken_as_resolved": "17%"}}, "failed": {"Tauc gap, between like materials": "an error in a change of 29%, against a bar of 9% and 24% for predicting no change"}}, "atoms_in_the_cell": {"Ge": 36, "Te": 64}, "density_g_per_cm3": 5.461, "youngs_modulus_gpa": 25.909, "mean_coordination": 2.66, "mean_bond_length_angstrom": 2.657, "formation_energy_ev_per_atom": 0.051, "refractive_index": 4.579, "tauc_gap_ev": 0.484, "bulk_modulus_gpa": 19.095, "shear_modulus_gpa": 10.169, "electronic_dielectric_constant": 16.234, "hse06_gap_between_levels_at_gamma_ev": 0.686, "failures": [], "structure_from_the_learned_potential": {"cubic_cell_side_angstrom": 14.885, "positions_angstrom": {"Ge": [[7.228, 9.927, 4.254], [10.857, 14.533, 1.412], [1.626, 11.888, 7.373], [13.832, 12.417, 11.696], [13.538, 11.727, 0.785], [10.29, 0.148, 8.973], [11.551, 9.697, 4.061], [8.024, 14.229, 13.685], [12.207, 6.474, 1.922], [7.239, 2.002, 10.51], [8.613, 8.4, 1.058], [0.885, 11.372, 4.006], [13.089, 5.702, 8.162], [3.337, 4.385, 12.213], [5.335, 10.812, 0.916], [13.371, 14.613, 6.261], [6.287, 1.694, 7.036], [5.395, 3.063, 2.128], [1.936, 11.423, 13.67], [0.154, 3.4, 5.179], [12.211, 1.883, 8.929], [2.036, 10.828, 9.674], [3.24, 4.47, 1.943], [11.96, 2.789, 3.159], [8.822, 7.46, 11.839], [4.428, 4.177, 5.245], [10.221, 4.352, 14.481], [3.08, 7.72, 14.434], [5.593, 5.995, 9.101], [1.894, 7.297, 11.035], [2.155, 5.934, 7.549], [8.798, 11.881, 6.966], [4.881, 13.672, 8.109], [7.876, 8.41, 8.14], [7.235, 0.577, 0.859], [10.27, 10.831, 10.175]], "Te": [[0.568, 13.614, 0.505], [10.899, 7.252, 5.151], [10.562, 9.352, 12.34], [6.764, 3.348, 4.505], [6.382, 12.7, 12.282], [14.749, 1.438, 11.978], [14.454, 0.586, 8.453], [12.744, 3.164, 11.188], [12.316, 12.907, 2.848], [10.032, 4.926, 2.249], [12.434, 12.23, 9.498], [3.591, 9.088, 1.675], [2.52, 10.167, 5.61], [9.078, 1.22, 12.204], [7.561, 6.055, 7.204], [11.121, 9.072, 1.446], [1.496, 6.433, 5.071], [8.631, 2.326, 8.319], [7.447, 10.207, 14.459], [2.674, 2.553, 4.239], [4.347, 12.815, 14.399], [11.864, 3.737, 7.024], [3.085, 8.082, 8.694], [7.602, 7.511, 3.312], [12.144, 6.834, 10.315], [14.668, 9.785, 2.281], [4.973, 0.86, 9.776], [6.707, 14.0, 6.259], [14.218, 4.201, 2.705], [3.458, 9.221, 12.337], [12.258, 6.087, 14.102], [4.521, 5.564, 14.36], [13.458, 7.51, 6.311], [4.921, 0.491, 2.065], [0.604, 6.959, 14.778], [10.154, 12.869, 14.383], [8.364, 12.564, 9.939], [14.114, 12.01, 6.091], [0.447, 4.811, 9.126], [9.388, 11.319, 4.169], [8.802, 0.214, 2.893], [2.146, 13.27, 2.792], [10.728, 14.403, 6.363], [4.737, 11.496, 9.505], [13.997, 10.132, 13.018], [6.811, 8.539, 10.556], [2.649, 14.271, 6.895], [12.902, 14.438, 13.077], [3.53, 1.82, 13.15], [1.535, 12.955, 11.365], [9.748, 5.367, 10.607], [4.228, 6.615, 4.447], [5.641, 11.785, 3.286], [14.675, 8.985, 10.481], [10.3, 9.419, 7.945], [6.385, 4.348, 11.246], [3.975, 3.989, 7.799], [6.376, 10.118, 6.755], [7.17, 3.077, 0.194], [0.715, 4.431, 13.6], [14.168, 0.975, 4.14], [1.928, 2.506, 0.471], [12.098, 1.788, 0.63], [8.229, 6.429, 14.211]]}}, "structure_relaxed_by_dft": {"cubic_cell_side_angstrom": 14.855, "positions_angstrom": {"Ge": [[7.162, 9.957, 4.26], [10.831, 14.548, 1.382], [1.684, 11.843, 7.4], [13.743, 12.284, 11.702], [13.439, 11.634, 0.775], [10.442, 0.159, 9.066], [11.45, 9.75, 4.038], [7.958, 14.18, 13.661], [12.223, 6.472, 1.882], [7.245, 2.035, 10.491], [8.522, 8.466, 1.067], [0.953, 11.324, 3.953], [12.99, 5.73, 7.981], [3.079, 4.262, 12.265], [5.231, 10.891, 0.925], [13.461, 14.571, 6.212], [6.394, 1.755, 7.01], [5.493, 3.143, 2.208], [1.875, 11.376, 13.69], [0.157, 3.333, 5.248], [12.323, 1.954, 8.875], [1.93, 10.692, 9.688], [3.243, 4.455, 1.968], [11.911, 2.807, 3.127], [8.715, 7.523, 11.831], [4.491, 4.186, 5.263], [10.199, 4.126, 14.539], [3.03, 7.588, 14.436], [5.461, 6.057, 9.224], [1.935, 7.222, 10.967], [2.155, 6.047, 7.41], [8.745, 11.976, 6.911], [4.991, 13.668, 8.071], [7.829, 8.492, 8.168], [7.197, 0.556, 0.893], [10.19, 10.834, 10.092]], "Te": [[0.49, 13.541, 0.433], [10.688, 7.317, 5.14], [10.484, 9.395, 12.269], [6.91, 3.456, 4.565], [6.283, 12.732, 12.173], [14.795, 1.277, 12.073], [14.584, 0.695, 8.34], [13.031, 3.281, 11.125], [12.297, 12.947, 2.846], [9.996, 4.941, 2.278], [12.454, 12.079, 9.442], [3.587, 9.049, 1.659], [2.448, 10.029, 5.65], [9.053, 1.233, 12.242], [7.329, 6.142, 7.269], [11.031, 9.097, 1.404], [1.513, 6.358, 4.899], [8.747, 2.323, 8.346], [7.318, 10.247, 14.417], [2.743, 2.463, 4.367], [4.292, 12.893, 14.343], [11.931, 3.678, 6.815], [3.127, 8.16, 8.611], [7.535, 7.533, 3.303], [12.101, 6.331, 10.387], [14.607, 9.753, 2.263], [4.955, 0.942, 9.737], [6.825, 14.062, 6.139], [14.23, 4.167, 2.731], [3.519, 9.064, 12.355], [12.263, 5.925, 14.051], [4.462, 5.412, 14.38], [13.284, 7.62, 6.202], [4.93, 0.579, 2.235], [0.507, 6.889, 14.613], [10.048, 12.806, 14.449], [8.327, 12.653, 9.844], [14.182, 11.967, 6.047], [0.427, 4.89, 8.94], [9.281, 11.401, 4.055], [8.855, 0.376, 2.907], [2.185, 13.2, 2.637], [10.82, 14.438, 6.406], [4.576, 11.518, 9.496], [13.99, 10.017, 13.055], [6.732, 8.714, 10.557], [2.787, 14.148, 6.734], [12.823, 14.347, 13.027], [3.695, 1.725, 13.108], [1.44, 12.854, 11.336], [9.522, 5.321, 10.629], [4.235, 6.611, 4.354], [5.501, 11.8, 3.341], [14.647, 8.864, 10.453], [10.312, 9.321, 7.937], [6.395, 4.377, 11.264], [3.992, 4.068, 7.836], [6.318, 10.168, 6.753], [7.189, 3.064, 0.172], [0.648, 4.119, 13.82], [14.167, 1.003, 4.068], [2.25, 2.223, 0.594], [12.074, 1.839, 0.542], [8.251, 6.474, 14.22]]}}, "run_times": ["melt and quench on a learned NEP in LAMMPS, and an anneal on PET-MAD-S 1.6, 6 runs (100 atoms): 639 to 1,162 s each on 4 vCPUs (Intel Xeon).", "r²SCAN+rVV10 relaxation in VASP, 6 runs (100 atoms): 771 to 2,084 s each on 16 vCPUs (AMD EPYC, Intel Xeon).", "r²SCAN response to a field in VASP, 2 runs (100 atoms): 3,195 to 4,160 s each on 16 vCPUs (AMD EPYC).", "r²SCAN+rVV10 force constants in VASP, 2 runs (100 atoms): 522 to 621 s each on 16 vCPUs (Intel Xeon).", "r²SCAN+rVV10 elastic constants in VASP, 6 runs (100 atoms): 755 to 1,809 s each on 16 vCPUs (AMD EPYC, Intel Xeon).", "HSE06 levels in VASP, 4 runs (100 atoms): 156 to 296 s each on 16 vCPUs (AMD EPYC, Intel Xeon).", "r²SCAN optical spectrum in VASP, 4 runs (100 atoms): 463 to 842 s each on 16 vCPUs (AMD EPYC, Intel Xeon).", "r²SCAN response to a field in VASP, with no result, 2 runs: 98 to 9,083 s each on 16 vCPUs (AMD EPYC)."]}